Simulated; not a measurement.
{"formula": "ErBr3", "space_group": "C2/m", "property": "band gap", "method": {"name": "HSE06, without phonons or spin–orbit coupling", "program": "our DFT code"}, "notes": ["Real 4f levels can lie within the gap, and absorb light below it.", "Coordinates of k are in the reciprocal axes of the conventional cell.", "The remaining notes are on the crystal's structure and ground state.", "Er is calculated as trivalent, with its 4f electrons held in the core, so their moment and levels are left out. Its PAW file is pslibrary's, regenerated with an added f projector that was set by agreement with VASP."], "caution": "The crystal's structure or ground state is in some doubt; see the notes after the results.", "structure": {"cell": {"a": 6.984, "b": 12.07, "c": 6.761, "beta": 110.04}, "sites": [["Er", "4g", 0, 0.1664, 0], ["Br", "4i", 0.2304, 0, 0.2518], ["Br", "8j", 0.2442, 0.1741, 0.7537]], "relaxed_in": "r²SCAN+rVV10", "starting_structure": "a calculated one from the Alexandria database"}, "values": {"band_gap_eV": 4.92, "gap_type": "indirect", "valence_top_at": "Γ", "conduction_bottom_at": "zone-boundary point k = (0, 1, 0)", "least_direct_gap_eV": 4.96, "least_direct_gap_at": "zone-boundary point k = (0, 1, 0)"}, "ground_state": {"method": "r²SCAN+rVV10", "program": "our DFT code", "energy_above_hull_meV_per_atom": 0, "band_gap_eV": 4.22, "magnetic_order_without_4f_moments": "none"}, "notes_on_the_results": {"notes": ["The remaining notes are on the crystal's structure and ground state.", "Learned potentials relaxed some other structures of this formula and put them higher, and DFT didn't calculate them, so one may still be lower."], "on_the_method": {"known_error": "In our tests on ten ionic halides to which it gave 4 to 6 eV, HSE06 was 1.1 to 2.6 eV narrower than the measured band gap."}}, "run_times": {"this_property": ["Our DFT code, HSE06 single point with band energies (8 atoms, 3×3×3 k-mesh, bands at 5 k-points): 30 s on 16 vCPUs (AMD EPYC)."]}}